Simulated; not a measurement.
{"formula": "MgF2", "space_group": "P4_2/mnm", "property": "an insulator's quasiparticle gap, as photoemission measures it", "method": {"name": "G₀W₀, starting from the crystal as relaxed in r²SCAN", "program": "dft", "settings": {"start": "HSE06"}, "as_run": ["G₀W₀ from HSE06, by the DFT code, on the structure that r²SCAN relaxed in the DFT code, with the screening's full dependence on frequency and without spin–orbit coupling or phonons."], "by_quantity": ["band gap, least direct gap: G₀W₀ from HSE06"], "in_general": "One step of many-body perturbation theory corrects a starting functional's band edges for screened exchange and correlation. Excitons, phonons and spin–orbit coupling, which usually lower absorption edges, are left out. Started from r²SCAN it averaged 0.1 eV above 24 simple solids' measured gaps, and started from HSE06 0.3, scattering by 0.2. From r²SCAN, shallow filled d levels left gaps too narrow, by 1.4 eV in CuCl and 0.5 in ZnO, probably partly because our basis is incomplete. The DFT code calculates the quasiparticle levels. Our own scripts extrapolate them in plane waves and k-points, interpolate the corrections onto the crystal's denser bands, and for heavy atoms may estimate spin–orbit coupling from its effect in r²SCAN."}, "notes": ["G₀W₀ from HSE06, by the DFT code, on the structure that r²SCAN relaxed in the DFT code, with the screening's full dependence on frequency and without spin–orbit coupling or phonons."], "structure": {"cell": {"a": 4.622, "c": 3.047}, "sites": [["Mg", "2a", 0, 0, 0], ["F", "4f", 0.3029, 0.3029, 0]], "relaxed_in": "r²SCAN", "starting_structure": "a measured one from the Crystallography Open Database"}, "values": {"band_gap_by_G₀W₀_from_HSE06_in_eV": 13.1, "least_direct_gap_by_G₀W₀_from_HSE06_in_eV": 13.1, "excess_of_the_least_direct_gap_over_the_band_gap_by_G₀W₀_from_HSE06_in_eV": 0}, "notes_on_the_results": {"notes": ["Band gap by G₀W₀: 13.10 eV, direct, at Γ.", "In HSE06, G₀W₀'s two edge states lie 9.47 eV apart. With bare exact exchange in place of HSE06's exchange and correlation they would lie 19.9 eV apart, so screening takes back 6.8 eV. The quasiparticles' weights Z are 0.85 at the top and 0.91 at the bottom.", "Convergence: 128 k-points, with the screening and the empty bands cut off at 100 eV, give an unconverged 12.25 eV. Extrapolating the mesh, from 64 and 128 points, changes that by −0.01 eV. Extrapolating the basis, by runs with harder PAW files and cutoffs of up to 400 eV on a coarser mesh, from r²SCAN, and by a remainder that is fitted to higher cutoffs in small cells, changes it by +0.85 eV. The numerical error is about ±0.11 eV, mostly from the basis."], "on_the_method": {"caveats": ["The numerical error is about ±0.11 eV, mostly from the basis."], "uncertainty_of_the_calculation": {"band gap": "0.11 eV"}}}, "run_times": {"this_calculation": ["G₀W₀@HSE06 quasiparticle energies with their ground state, 2 runs (6 atoms, 172 bands, 100 eV screening cutoff): 93 s (64 k-points) and 3.4 min (128 k-points) on 4 vCPUs (Intel Xeon).", "G₀W₀@r²SCAN quasiparticle energies with their ground state, 4 runs (6 atoms, 12 k-points): from 5 s (172 bands, 100 eV screening cutoff) to 7.4 min (1,206 bands, 400 eV screening cutoff) on 4 vCPUs (Intel Xeon), summing to 9.6 min.", "r²SCAN single point with band energies (6 atoms, 128 k-points, bands at 24 k-points): 2 s on 4 vCPUs (Intel Xeon).", "Together these used 58 vCPU-minutes."]}}